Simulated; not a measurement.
{"formula": "KAuF6", "space_group": "R-3m", "property": "effective masses", "method": {"name": "r²SCAN without spin–orbit coupling or phonons, as the bare bands' conductivity masses, averaged over each edge's carriers at 300 K", "program": "The DFT code and BoltzTraP2 26.3.1"}, "notes": ["A carrier's mass is the harmonic mean over directions.", "The distance to the next band is the least at one k-point, among the states within 0.1 eV of the edge.", "Coordinates of k are in the reciprocal axes of the conventional cell.", "The remaining notes are on the crystal's structure and ground state.", "A real form can lie above another if it is made at high pressure or temperature. DFT can also misrank two forms, as r²SCAN puts rutile above anatase, and hcp Co above bcc.", "In our tests on compounds of Rh, Ir, Pd, Pt or Au with oxygen or a halogen, the gap in r²SCAN was typically 30 to 50% narrower than HSE06's, which may itself be too wide."], "caution": "Some of these results are doubtful; see the notes after them.", "values": {"electron_mass_mₑ": 3.7, "electron_masses_by_direction_mₑ": {"in the ab plane": 6.1, "along c": 2.1}, "electron_density_of_states_mass_mₑ": 12, "effective_density_of_conduction_states_at_300_K_per_cm3": 1.1e+21, "conduction_bottom_at": "zone-boundary point k = (0, 1, 0.5)", "distance_to_the_next_conduction_band_eV": 0.0, "hole_mass_mₑ": 4.6, "hole_masses_by_direction_mₑ": {"in the ab plane": 3.7, "along c": 9.1}, "hole_density_of_states_mass_mₑ": 9.3, "effective_density_of_valence_states_at_300_K_per_cm3": 7.1e+20, "valence_top_at": "zone-boundary point k = (0.5, 0.5, 0)", "distance_to_the_next_valence_band_eV": 0.13}, "structure": {"cell": {"a": 7.596, "c": 7.254}, "sites": [["K", "3a", 0, 0, 0], ["Au", "3b", 0, 0, 0.5], ["F", "18h", 0.1157, 0.8843, 0.659]], "relaxed_in": "r²SCAN", "starting_structure": "a measured one from the Crystallography Open Database"}, "ground_state": {"method": "r²SCAN", "program": "dft", "energy_above_hull_meV_per_atom": 6, "magnetic_order": "none"}, "notes_on_the_results": {"notes": ["Two bands meet at the conduction bottom.", "The remaining notes are on the crystal's structure and ground state.", "The crystal lies 6 meV per atom above another structure of this formula, one from our own calculations in space group R-3."], "on_the_method": {"known_error": "We have no test on bands as narrow as its electrons' and holes', whose masses depend strongly on the functional, and whose real carriers often hop as small polarons."}}, "run_times": {"this_property": ["r²SCAN single point with band energies, 2 runs (8 atoms, 100 k-points): 11 s (bands at 75 k-points) and 12 s (bands at 65 k-points) on 4 vCPUs (AMD EPYC).", "r²SCAN single point with band energies, 3 runs (8 atoms, 100 k-points): from 7 s to 8 s (both of those: bands at 320 k-points) on 16 vCPUs (AMD EPYC), summing to 23 s.", "BoltzTraP2, band interpolation and Boltzmann transport (8 atoms, 5 bands, 387 irreducible k-points): 12 s on 4 vCPUs (AMD EPYC).", "Together these used 8.5 vCPU-minutes."]}}